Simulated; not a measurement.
{"title": "H* + H* → H₂(g), at neighbouring atoms of two dimers in one row (Si–H and Si–H) on H-covered Si(001)-2×1, with one As atom in the nearest like top site that isn't bonded to the site", "sort": "recombinative desorption", "process": "epitaxy on Si from the vapour, or its doping, pretreatment or contamination", "equation": "H* + H* → H₂(g)", "surface": "H-covered Si(001)-2×1, with one As atom in the nearest like top site that isn't bonded to the site: rows of dimers, eight to a cell. Each dangling bond bears H, except on As. The site is neighbouring atoms of two dimers in one row (Si and Si), which each bear H. In the equation, * marks a group on the surface.", "series": [{"series": "recombinative desorption, as a guest atom changes (reaction: H* + H* → H₂(g); crystal: Si; face: (001)-2×1; cover of the other sites: H; at neighbouring atoms of two dimers in one row (Si–H and Si–H))", "what_changes": "a guest atom", "here": "with one As atom in the nearest like top site that isn't bonded to the site"}, {"series": "recombinative desorption, as the site changes (reaction: H* + H* → H₂(g); crystal: Si; face: (001)-2×1; cover of the other sites: H; a guest atom: with one As atom in the nearest like top site that isn't bonded to the site)", "what_changes": "the site", "here": "at neighbouring atoms of two dimers in one row (Si–H and Si–H)"}, {"series": "recombinative desorption, as the cover of the other sites changes (reaction: H* + H* → H₂(g); crystal: Si; face: (001)-2×1; a guest atom: with one As atom in the nearest like top site that isn't bonded to the site; at neighbouring atoms of two dimers in one row (Si–H and Si–H))", "what_changes": "the cover of the other sites", "here": "H"}, {"series": "recombinative desorption, as the reaction changes (crystal: Si; face: (001)-2×1; cover of the other sites: H; site: neighbouring atoms of two dimers in one row; a guest atom: with one As atom in the nearest like top site that isn't bonded to the site)", "what_changes": "the reaction", "here": "H* + H* → H₂(g), at neighbouring atoms of two dimers in one row (Si–H and Si–H)"}], "method": {"slab": "The slab has 7 atomic layers, and was built at the bulk's r²SCAN+rVV10 lattice constants. Its lowest two layers are held, as is the underside's ending of H. The top's reconstruction and cover were chosen, and weren't tested against others. For this record DFT relaxed all but the 64 held atoms of the slab's 159 (Si₁₁₁AsH₄₇), in a periodic cell of 15.37 by 15.37 Å at 90° (2.36 nm²) that is 25 Å high.", "dft": "Plane-wave PAW DFT in our DFT code, with a cutoff of 510 eV (around which the plane waves fade out), the single k-point (0.25, 0.25), Gaussian smearing of 0.02 eV and a dipole correction. Each gas is one molecule in a box, at the same cutoff. Structures were converged on r²SCAN+rVV10's own forces, to 0.03 eV/Å unless a doubt says otherwise, by our optimiser, in which a learned potential only chooses the next point. Each energy is then a single point with a search for lower electronic states, magnetic ones included. The values in HSE06-D3(BJ), rev-vdW-DF2, RPBE and ωB97M-V are such single points on r²SCAN+rVV10's structures, and not those methods' own minima or saddles. RPBE has no dispersion term, so can put a state that dispersion binds, as it does a large adsorbed molecule, far too high.", "search": "Paths were searched with the potential PET-MAD (PET-MAD-S 1.6, learned from r²SCAN without spin), with D3(BJ) added. From 1 choice of reacting atoms it relaxed 95 poses with the bonds half made, tried to climb from 1 of them to saddles, and drove the bonds from 10 other starts, and found 11 paths, repeats included. One of the lowest paths was then tried in DFT. Each saddle has a negative curvature in DFT, and was followed down on both sides. A lower path, or another reaction altogether, may exist.", "zero_point_terms": "They are harmonic, from the vibrations of 11 atoms at and around the reacting bonds, with all the others held. Each is for r²SCAN+rVV10's own states, and needn't suit a method whose value is between others."}, "known_errors": ["This sort of step missed our check against measurements. Against 6 measured barriers to the desorption of H₂ from Si, Ge and diamond, and of HCl and HBr from Ge, with zero-point terms added and the lowest of our mechanisms for each, r²SCAN+rVV10 was off by 0.33 eV on average (15% of their mean size), and too high in 4. On the same structures the error was 0.34 eV (15%) in HSE06-D3(BJ), 0.43 eV (19%) in rev-vdW-DF2, 0.49 eV (21%) in RPBE. Of 8 differences over 0.3 eV between those cases, r²SCAN+rVV10 had the right sign in 8, and was off by 0.63 eV (39%) on average. Most of the references rest on desorption peaks with an assumed prefactor, and are uncertain by about 15%. The largest misses, on diamond, are each for one mechanism. ", "In 94 random steps of this kind, a second search with two to four times the tries found a path more than 0.1 eV lower, or one with no barrier, in 6, where barriers averaged 1.0 eV. Six slower ones hadn't ended, and neither search can find a mechanism that wasn't among its routes.", "On our structures, mostly of non-metals, VASP's single points repeated 133 of r²SCAN+rVV10's barriers to 0.008 eV on average (1% of their mean size), and 159 reaction energies to 0.012 eV (1%). A finer k-mesh moved such values by under 0.01 eV on average (under 1%), and by 0.17 eV at most.", "Energies are electronic ones, extrapolated to no smearing, with no zero-point, thermal or entropy terms and no spin–orbit coupling. They hold for this slab and coverage, and the slab's size wasn't varied for this case."], "reacting_bonds": {"site_and_mechanism": "the two groups join and leave", "bonds_to_form": ["H158–H159"], "bonds_to_break": ["Si11–H158", "Si15–H159"]}, "outcome": "One saddle was found on the path.", "values": [{"quantity": "barrier", "definition": "The energy of the saddle less that of the surface before the step.", "eV": {"r²SCAN+rVV10": 2.34, "HSE06-D3(BJ)": 2.32, "rev-vdW-DF2": 2.09, "RPBE": 2.13, "ωB97M-V": 2.85}, "agreement": "The slab's 4 methods with dispersion span 0.76 eV, or 32% of r²SCAN+rVV10's value.", "zero_point_term_to_add_eV": {"r²SCAN+rVV10": -0.1}}, {"quantity": "reverse barrier", "definition": "The energy of the saddle less that of the path's end.", "eV": {"r²SCAN+rVV10": 0.08, "HSE06-D3(BJ)": 0.07, "rev-vdW-DF2": -0.07, "RPBE": 0.02, "ωB97M-V": 0.2}, "agreement": "The slab's 4 methods with dispersion disagree on the sign, and span 0.27 eV.", "zero_point_term_to_add_eV": {"r²SCAN+rVV10": 0.02}}, {"quantity": "largest rise", "definition": "Each method's own largest rise from one state to a later one, between the reactants and the products, among the states that it calculated. In r²SCAN+rVV10 it's from the surface before the step to the saddle.", "eV": {"r²SCAN+rVV10": 2.34, "HSE06-D3(BJ)": 2.33, "rev-vdW-DF2": 2.24, "RPBE": 2.13, "ωB97M-V": 2.85}, "agreement": "The slab's 4 methods with dispersion span 0.61 eV, or 26% of r²SCAN+rVV10's value.", "zero_point_term_to_add_eV": {"r²SCAN+rVV10": -0.1}}, {"quantity": "reaction energy", "definition": "The energy of the products apart less that of the surface before the step. It's negative where the step releases energy. The surface after is the lowest of 2 relaxed forms.", "eV": {"r²SCAN+rVV10": 2.31, "HSE06-D3(BJ)": 2.33, "rev-vdW-DF2": 2.24, "RPBE": 2.09, "ωB97M-V": 2.71}, "agreement": "The slab's 4 methods with dispersion agree on the sign, and span 0.47 eV, or 20% of r²SCAN+rVV10's value. RPBE, without dispersion, has the same sign as r²SCAN+rVV10.", "zero_point_term_to_add_eV": {"r²SCAN+rVV10": -0.16}}, {"quantity": "reaction energy before anything leaves", "definition": "The energy of the path's end less that of the surface before the step.", "eV": {"r²SCAN+rVV10": 2.26, "HSE06-D3(BJ)": 2.25, "rev-vdW-DF2": 2.16, "RPBE": 2.11, "ωB97M-V": 2.65}, "agreement": "The slab's 4 methods with dispersion agree on the sign, and span 0.49 eV, or 22% of r²SCAN+rVV10's value. RPBE, without dispersion, has the same sign as r²SCAN+rVV10.", "zero_point_term_to_add_eV": {"r²SCAN+rVV10": -0.12}}, {"quantity": "desorption energy of what leaves", "definition": "The energy of the products apart less that of the path's end. It includes the surface's relaxation afterwards, and no barrier to it was searched for.", "eV": {"r²SCAN+rVV10": 0.04, "HSE06-D3(BJ)": 0.08, "rev-vdW-DF2": 0.08, "RPBE": -0.02, "ωB97M-V": 0.06}, "agreement": "The slab's 4 methods with dispersion agree on the sign, and span 0.04 eV.", "zero_point_term_to_add_eV": {"r²SCAN+rVV10": -0.04}}], "rate_constants": {"about": "log₁₀ of rates in s⁻¹ over one saddle at one site, by harmonic transition-state theory. Each takes its method's energies, and r²SCAN+rVV10's quantum vibrations of the atoms that the zero-point terms cover, with those under 50 cm⁻¹ raised to that. The spread is that of the methods with dispersion. It isn't the whole error, since tunnelling, other paths, anharmonic motion and the other atoms' entropy are left out. None is given where a barrier is too low for the theory, or from a molecule that the method binds by under 3kT. They haven't been checked against measurements, and aren't rates of growth or etching.", "tables": [{"of": "From the surface before the step over the saddle.", "rates": [{"celsius": 400, "log10_per_second": {"r²SCAN+rVV10": -3.2, "HSE06-D3(BJ)": -3.0, "rev-vdW-DF2": -1.3, "RPBE": -1.6, "ωB97M-V": -7.0}, "spread_in_decades": 5.7}, {"celsius": 600, "log10_per_second": {"r²SCAN+rVV10": 0.8, "HSE06-D3(BJ)": 0.9, "rev-vdW-DF2": 2.3, "RPBE": 2.0, "ωB97M-V": -2.2}, "spread_in_decades": 4.5}, {"celsius": 800, "log10_per_second": {"r²SCAN+rVV10": 3.3, "HSE06-D3(BJ)": 3.4, "rev-vdW-DF2": 4.5, "RPBE": 4.3, "ωB97M-V": 0.9}, "spread_in_decades": 3.6}, {"celsius": 1000, "log10_per_second": {"r²SCAN+rVV10": 5.0, "HSE06-D3(BJ)": 5.1, "rev-vdW-DF2": 6.0, "RPBE": 5.8, "ωB97M-V": 3.0}, "spread_in_decades": 3.0}]}]}, "states": {"about": "All of these are r²SCAN+rVV10's, unless a key names another method. An atom's number is its place in the cell, and a bonded neighbour is any atom within about 1.3 times the sum of the covalent radii, which at a saddle can be a mere contact. Energies count from the surface before the step, with any arriving gas far away. An imaginary wavenumber is from DFT's curvature along a direction that the optimiser's model gave, so its size is a lower limit. Stiff vibrations are the harmonic ones above 1300 cm⁻¹, of the atoms around the reacting bonds alone. Bader's charges are left out where their basins were doubtful, and on a slab with covalent bonds between like atoms, where their signs can mislead. Löwdin's are on another scale, and are too positive by the electrons that their orbitals miss, as their mean shows. Atoms' moments are Hirshfeld's. A slab's gap and edges are those of the whole thin slab at its k-points, surface states and underside included, so they aren't the material's own. Those points omit Γ, so they can overstate even the slab's gap, and serve only to compare states. Where a molecule has no bound empty level, its LUMO is a state of its box. The dipole is the whole cell's, and is positive where its positive end is on top.", "in_order": [{"state": "the surface before the step", "is": "a minimum", "energy_eV": 0.0, "lengths_Å": {"H158–H159": 3.88, "Si11–H158": 1.49, "Si15–H159": 1.49}, "stiff_vibrations_per_cm": [2154, 2156, 2160, 2163], "bonded_neighbours_Å": {"Si11": "H158 1.49, Si27 2.36, Si23 2.37, Si12 2.41", "Si15": "H159 1.49, Si31 2.36, Si27 2.36, Si16 2.41", "H158": "Si11 1.49", "H159": "Si15 1.49"}, "loewdin_charges_e": {"Si11": 0.14, "Si15": 0.15, "H158": -0.04, "H159": -0.04, "mean of all atoms": 0.04}, "gap_eV": {"r²SCAN+rVV10": 1.96, "HSE06-D3(BJ)": 2.42}, "band_edges_from_the_vacuum_eV": {"r²SCAN+rVV10": {"highest_filled": -5.41, "lowest_empty": -3.44}, "HSE06-D3(BJ)": {"highest_filled": -5.65, "lowest_empty": -3.24}}, "dipole_e_Å": 0.15}, {"state": "the path's start", "is": "a minimum", "energy_eV": 0.0, "lengths_Å": {"H158–H159": 3.88, "Si11–H158": 1.49, "Si15–H159": 1.49}}, {"state": "the saddle", "is": "a saddle", "energy_eV": 2.34, "lengths_Å": {"H158–H159": 0.81, "Si11–H158": 2.26, "Si15–H159": 2.25}, "angles_deg": {"Si11–H158–H159": 131, "Si15–H159–H158": 131}, "imaginary_wavenumber_per_cm": 366, "stiff_vibrations_per_cm": [2156, 2159, 3034], "bonded_neighbours_Å": {"Si11": "Si27 2.33, Si23 2.37, Si12 2.40", "Si15": "Si27 2.34, Si31 2.37, Si16 2.41", "H158": "H159 0.81", "H159": "H158 0.81"}, "loewdin_charges_e": {"Si11": 0.01, "Si15": 0.03, "H158": 0.02, "H159": 0.01, "mean of all atoms": 0.04}, "moments_muB": {"cell": 0.0, "Si15": 0.27, "Si11": -0.27}, "gap_eV": {"r²SCAN+rVV10": 1.22, "HSE06-D3(BJ)": 1.57}, "dipole_e_Å": 0.12}, {"state": "the path's end", "is": "a minimum", "energy_eV": 2.26, "lengths_Å": {"H158–H159": 0.75, "Si11–H158": 3.08, "Si15–H159": 3.06}, "stiff_vibrations_per_cm": [2157, 2160, 4320], "bonded_neighbours_Å": {"Si11": "Si27 2.34, Si23 2.35, Si12 2.40", "Si15": "Si27 2.35, Si31 2.35, Si16 2.40", "H158": "H159 0.75", "H159": "H158 0.75"}, "loewdin_charges_e": {"Si11": 0.02, "Si15": 0.02, "H158": 0.03, "H159": 0.03, "mean of all atoms": 0.04}, "moments_muB": {"cell": 0.0, "Si15": 0.54, "Si11": -0.54}, "gap_eV": {"r²SCAN+rVV10": 1.23, "HSE06-D3(BJ)": 1.55}, "dipole_e_Å": 0.14}, {"state": "the surface after the step", "is": "a minimum", "stiff_vibrations_per_cm": [2158, 2160], "bonded_neighbours_Å": {"Si11": "Si27 2.35, Si23 2.35, Si12 2.40", "Si15": "Si31 2.35, Si27 2.35, Si16 2.40"}, "loewdin_charges_e": {"Si11": 0.02, "Si15": 0.03, "mean of all atoms": 0.04}, "moments_muB": {"cell": 0.0, "Si15": 0.57, "Si11": -0.57}, "gap_eV": {"r²SCAN+rVV10": 1.22, "HSE06-D3(BJ)": 1.54}, "band_edges_from_the_vacuum_eV": {"r²SCAN+rVV10": {"highest_filled": -5.16, "lowest_empty": -3.94}, "HSE06-D3(BJ)": {"highest_filled": -5.33, "lowest_empty": -3.79}}, "dipole_e_Å": 0.13}, {"state": "the leaving gas", "is": "a molecule of H₂", "lengths_Å": {"H158–H159": 0.74}, "stiff_vibrations_per_cm": [4432], "bonded_neighbours_Å": {"H158": "H159 0.74", "H159": "H158 0.74"}, "loewdin_charges_e": {"H158": 0.04, "H159": 0.04, "mean of all atoms": 0.04}, "homo_lumo_gap_eV": {"r²SCAN+rVV10": 10.91, "HSE06-D3(BJ)": 11.49}}]}, "structures": {"about": "Positions in Å of the reacting groups and the atoms that hold them, with the vacuum along +z. The slab is periodic in its plane, so two bonded atoms may be printed a cell apart. The minima and saddles are r²SCAN+rVV10's.", "the path's start": "Si11 8.39 7.66 14.98; Si12 10.80 7.68 14.99; Si15 8.40 11.53 14.99; Si16 10.81 11.53 14.99; Si23 7.83 5.72 13.75; Si27 7.79 9.60 13.77; Si31 7.79 13.46 13.77; H158 7.85 7.65 16.37; H159 7.87 11.53 16.38", "the saddle": "Si11 8.40 7.71 14.94; Si12 10.81 7.70 14.98; Si15 8.41 11.47 14.94; Si16 10.81 11.52 14.98; Si23 7.82 5.73 13.78; Si27 7.77 9.59 13.71; Si31 7.78 13.45 13.80; H158 8.15 9.20 16.63; H159 8.15 10.01 16.62", "the path's end": "Si11 8.41 7.65 14.92; Si12 10.81 7.68 14.99; Si15 8.42 11.54 14.93; Si16 10.81 11.54 14.99; Si23 7.82 5.70 13.74; Si27 7.76 9.60 13.79; Si31 7.79 13.48 13.76; H158 8.31 9.22 17.57; H159 8.31 9.96 17.55"}, "run_times": ["relaxations with the learned potential PET-MAD and D3(BJ) (159 atoms): 35 s on 8 vCPUs (AMD EPYC).", "search for the step's paths with the learned potential PET-MAD and D3(BJ) (159 atoms): 1,148 s on 16 vCPUs (AMD EPYC).", "r²SCAN+rVV10 relaxation in our DFT code, with the learned potential PET-MAD choosing the steps, 4 runs (157 to 159 atoms): 79 to 286 s each on 16 vCPUs (AMD EPYC, Intel Xeon).", "r²SCAN+rVV10 single point in our DFT code, with a search for lower electronic states, 8 runs (157 to 159 atoms): 154 to 544 s each on 16 vCPUs (AMD EPYC).", "r²SCAN+rVV10 search for saddles and their ends in our DFT code, with the learned potential PET-MAD choosing the steps (159 atoms): 1,125 s on 16 vCPUs (AMD EPYC).", "r²SCAN+rVV10 relaxation of a molecule in our DFT code, with the learned potential PET-MAD choosing the steps (2 atoms): 23 s on 8 vCPUs (AMD EPYC).", "r²SCAN+rVV10 single point of a molecule in our DFT code, with a search for lower electronic states (2 atoms): 24 s on 8 vCPUs (Intel Xeon).", "rev-vdW-DF2 single point of a molecule in our DFT code, with a search for lower electronic states (2 atoms): 20 s on 8 vCPUs (AMD EPYC).", "RPBE single point of a molecule in our DFT code, with a search for lower electronic states (2 atoms): 11 s on 8 vCPUs (AMD EPYC).", "HSE06-D3(BJ) single point of a molecule in our DFT code, with a search for lower electronic states (2 atoms): 18 s on 8 vCPUs (AMD EPYC).", "ωB97M-V single point of a molecule in our DFT code, with a search for lower electronic states (2 atoms): 64 s on 8 vCPUs (Intel Xeon).", "rev-vdW-DF2 single point in our DFT code, with a search for lower electronic states (159 atoms): 103 s on 16 vCPUs (AMD EPYC).", "RPBE single point in our DFT code, with a search for lower electronic states (159 atoms): 88 s on 16 vCPUs (AMD EPYC).", "HSE06-D3(BJ) single point in our DFT code, with a search for lower electronic states (159 atoms): 24 s on one H200.", "ωB97M-V single point in our DFT code, with a search for lower electronic states (159 atoms): 83 s on one H200.", "rev-vdW-DF2 single points on 3 structures in our DFT code, with a search for lower electronic states (159 atoms): 504 s on 16 vCPUs (AMD EPYC).", "RPBE single points on 3 structures in our DFT code, with a search for lower electronic states (159 atoms): 357 s on 16 vCPUs (AMD EPYC).", "HSE06-D3(BJ) single points on 3 structures in our DFT code, with a search for lower electronic states (159 atoms): 77 s on one H200.", "ωB97M-V single points on 3 structures in our DFT code, with a search for lower electronic states (159 atoms): 338 s on one H200.", "r²SCAN+rVV10 force constants by finite differences in our DFT code, 4 runs (157 to 159 atoms): 740 to 4,250 s each on 16 vCPUs (AMD EPYC).", "r²SCAN+rVV10 force constants by finite differences in our DFT code (2 atoms): 42 s on 8 vCPUs (AMD EPYC)."]}